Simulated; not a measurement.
{"formula": "K3MnCr2S6", "space_group": "C2/m", "property": "effective masses", "method": {"name": "r²SCAN without spin–orbit coupling or phonons, as the bare bands' conductivity masses, averaged over each edge's carriers at 300 K", "program": "The DFT code and BoltzTraP2 26.3.1", "known_error": "We have no test on magnets or on bands as narrow as its holes', whose masses depend strongly on the functional, and whose real carriers often hop as small polarons."}, "notes": ["A carrier's mass is the harmonic mean over directions.", "The distance to the next band is the least at one k-point, among the states within 0.1 eV of the edge.", "A density-of-states mass is that of one band with both spins which would hold as many carriers.", "The moments are held in their order, which a real crystal may have lost at 300 K. Another order, even of nearly the same energy, can halve or double a heavy mass.", "Coordinates of k are in the reciprocal axes of the conventional cell.", "The remaining notes are on the crystal's structure and ground state.", "r²SCAN can choose the wrong magnetic order, or give one to a crystal that really has none."], "caution": "Some of these results are doubtful; see the notes after them.", "structure": {"cell": {"a": 6.295, "b": 11.105, "c": 7.392, "beta": 106.09}, "sites": [["K", "2a", 0, 0, 0], ["K", "4g", 0, 0.337, 0], ["Mn", "2d", 0, 0.5, 0.5], ["Cr", "4h", 0, 0.1687, 0.5], ["S", "4i", 0.2274, 0, 0.6711], ["S", "8j", 0.2314, 0.3278, 0.6834]], "relaxed_in": "r²SCAN", "starting_structure": "a calculated one from the Alexandria database"}, "values": {"electron_mass_mₑ": 1.6, "electron_masses_by_direction_mₑ": {"at 17° from [10−1]": 0.83, "at 8° from [101]": 2.5, "along b": 3.3}, "electron_density_of_states_mass_mₑ": 1.9, "effective_density_of_conduction_states_at_300_K_per_cm3": 6.4e+19, "conduction_bottom_at": "zone-boundary point k = (0, 1, 0)", "distance_to_the_next_conduction_band_of_its_spin_eV": 1.17, "distance_to_the_conduction_bottom_of_the_other_spin_eV": 1.17, "hole_mass_mₑ": 3.5, "hole_masses_by_direction_mₑ": {"along b": 2.2, "at 17° from [101]": 3.4, "at 7° from [10−1]": 9.9}, "hole_density_of_states_mass_mₑ": 3.5, "effective_density_of_valence_states_at_300_K_per_cm3": 1.6e+20, "valence_top_at": "near k = (0.61, 0, −0.6)", "distance_to_the_next_valence_band_of_its_spin_eV": 0.68, "distance_to_the_valence_top_of_the_other_spin_eV": 0.87}, "ground_state": {"method": "r²SCAN", "program": "dft", "energy_above_hull_meV_per_atom": 38, "magnetic_order": "ferromagnetic", "kind_of_order_is_decided_in_this_method": false}, "notes_on_the_results": {"notes": ["The gap of these bands, 0.10 eV, is well under HSE06's, 0.80, but HSE06 can overstate the gaps of such compounds, so either may be the nearer.", "The real crystal may be a metal, without these band edges.", "The remaining notes are on the crystal's structure and ground state.", "The magnetic order is undecided, since the lowest states are too close to rank with confidence.", "The gap depends on the order: in r²SCAN and on the same k-points, another state, with opposed spins and no net moment, has a gap that is 0.14 eV wider.", "Calculated moments can open a gap as narrow as this crystal's in one that is really a metal, as r²SCAN's do in TaSe₂, though a real gap may also be wider."]}, "run_times": {"this_property": ["r²SCAN single point with band energies, 6 runs (12 atoms, 192 k-points, spin-polarised): from 21 s (bands at 1 k-point) to 53 s (bands at 320 k-points) on 16 vCPUs (Intel Xeon), summing to 4.0 min.", "BoltzTraP2, band interpolation and Boltzmann transport (12 atoms, 2 bands, 585 irreducible k-points): 6 s on 4 vCPUs (AMD EPYC).", "Together these used 65 vCPU-minutes."]}}